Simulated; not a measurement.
{"formula": "BaNi2Al3", "space_group": "Cmcm", "property": "optical response and colour of a metal", "method": {"name": "r²SCAN", "program": "dft", "known_error": "In our tests on 21 metals, its reflectance near 633 nm missed the measured one by 4 percentage points in the median, but by 19 to 28 in copper, TiN and AuAl₂, and in an earlier test by 38 in VN."}, "notes": ["The spectrum is that of independent particles, without local fields or spin–orbit coupling. The free electrons' damping isn't calculated, but taken as 0.1 eV. The transitions between bands are smeared by 0.1 eV, and their lifetimes, which would smooth peaks and dips, are left out.", "A reflectance is a flat surface's at normal incidence, and the colour is that of its mirror reflection in daylight. They and ε are means over polarisations. The film is free-standing and has that mean ε, and the sunlight is AM1.5G. The sphere is far smaller than the wavelength, and a value for a range is a mean over photon energy.", "The lowest plasmon is taken as the first energy at which ε₁ rises through zero with an ε₂ under 2, or under 5 if that zero is sharp. The strongest peak of energy loss can lie far higher. Over 8 eV ε₁ often grazes zero, so the plasmon can be many eV wide, and another zero could have counted. Its energy hasn't been tested against measurement."], "structure": {"cell": {"a": 10.835, "b": 7.718, "c": 5.165}, "sites": [["Ba", "4c", 0, 0.14, 0.25], ["Ni", "8e", 0.3108, 0, 0], ["Al", "4c", 0, 0.5701, 0.25], ["Al", "8g", 0.2088, 0.7728, 0.25]], "relaxed_in": "r²SCAN", "starting_structure": "a calculated one from the Alexandria database"}, "values": {"unscreened_plasma_energy_of_free_electrons_eV": 2.82, "least_unscreened_plasma_energy_over_polarisations_eV": 2.65, "polarisation_of_plasmon_and_onset": "along c", "lowest_plasmon_eV": 12.21, "interband_onset_eV": null, "reflectance_percent": {"450 nm": 48, "550 nm": 48, "633 nm": 49, "650 nm": 49}, "permittivity_at_633_nm": {"ε1": 0.29, "ε2": 15}, "interband_ε2": {"0.5 eV": 70, "0.75 eV": 48, "1 eV": 39, "1.25 eV": 26, "1.5 eV": 19, "2 eV": 15, "3 eV": 13, "5 eV": 7.4}, "colour_CIELAB": {"L*": 75, "a*": 0, "b*": 1, "C*": 1}, "sunlight_absorbed_by_an_opaque_piece_percent": 45, "daylight_through_a_10_nm_film_percent": 31, "width_of_hyperbolic_range_eV": 0.0, "absorption_of_a_small_sphere_in_water_um2_per_um3": {"400 to 700 nm": 17, "700 to 1350 nm": 6.3}, "mean_interband_ε2_from_800_to_2500_nm": 38}, "ground_state": {"method": "r²SCAN", "program": "dft", "energy_above_hull_meV_per_atom": 42, "magnetic_order": "none"}, "notes_on_the_results": {"notes": ["The free electrons' plasma energy is 2.82 eV (2.8 along a, 2.7 along b and 3.0 along c). The plasmon is given for light polarised along c, where the crystal conducts best. That polarisation's ε₁ first rises through zero at 1.14 eV, but with an ε₂ of 19 that is too damped to count as a plasmon. The lowest zero that is sharp, or has little loss, is the plasmon at 12.21 eV.", "For light polarised along c, the ε₂ of the transitions between bands is already over 1 at 0.3 eV, the lowest energy that is looked at, so no onset is given. A clear window, in which it stays under 1 just above the plasmon, is looked for only where the plasmon lies under 5 eV.", "At 633 nm, by axis, ε is −1.4 + 14i along a, −4.5 + 19i along b and 6.7 + 12i along c. Depending on the polarisation, it reflects 50% along a, 58% along b and 39% along c, a contrast of 19 points.", "The absorption of a small sphere of it in water has no strong, clear peak between 0.5 and 5 eV, but rises to 69 μm² per μm³ by 5 eV. The sphere's plasmon needs ε₁ near −3.5 and a small ε₂.", "From 1.14 eV to 3.24 eV, ε₁ is negative for one polarisation and positive for another, and that is the widest of several such stretches. But to count as hyperbolic it has to be larger in size than ε₂ in both, and no such range is 0.05 eV wide. Within that stretch it comes nearest at 1.68 eV, where ε is −2.4 + 17i along a, −7.9 + 19i along b and 5.0 + 12i along c."]}, "run_times": {"this_property": ["r²SCAN single point with independent-particle optics (12 atoms, 288 k-points, 144-point k-mesh for the optics, 150 bands, k·p interpolation between the k-points): 1.8 min on 4 vCPUs (AMD EPYC)."]}}